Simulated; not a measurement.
{"formula": "KYGe2Cl8", "space_group": "P-1", "property": "Bader charges", "method": {"name": "r²SCAN+rVV10, with Bader's analysis of the density", "program": "our DFT code", "known_error": "In our tests on over 100 crystals, our DFT code's and VASP's mean charges of an element differed by 0.01 e in the median, and by about 0.3 e at most, in perchlorates, where our DFT code's match a calculation with all the electrons."}, "notes": ["Sites are numbered by element in the order of the structure's list, and are given only where an element's atoms differ by 0.05 e or more.", "A Bader charge is not an oxidation state: in a salt it's usually smaller, and in an alloy it also counts how the atoms share the space.", "Our own script averages the atoms' charges, and gives any maximum of the density on a bond between two like atoms of a non-metal or metalloid to those atoms.", "The remaining notes are on the crystal's structure and ground state.", "The gap of a halide in r²SCAN+rVV10 is typically 25 to 35% too narrow, by our tests."], "values": {"mean_charges_e": {"K": 0.87, "Y": 2.19, "Ge": 1.2, "Cl": -0.68}, "charges_of_unlike_sites_e": {"Cl1": -0.73, "Cl2": -0.66, "Cl3": -0.7, "Cl4": -0.63}, "mean_basin_volumes_Å3": {"K": 21.3, "Y": 14.1, "Ge": 20.0, "Cl": 32.6}}, "structure": {"cell": {"a": 5.945, "b": 6.673, "c": 8.779, "alpha": 84.95, "beta": 89.04, "gamma": 88.31}, "sites": [["K", "1a", 0, 0, 0], ["Y", "1b", 0, 0, 0.5], ["Ge", "2i", 0.488, 0.4683, 0.2537], ["Cl", "2i", 0.2274, 0.8258, 0.291], ["Cl", "2i", 0.2472, 0.3321, 0.4623], ["Cl", "2i", 0.2769, 0.866, 0.7238], ["Cl", "2i", 0.258, 0.3767, 0.0669]], "relaxed_in": "r²SCAN+rVV10", "starting_structure": "a calculated one from the Alexandria database"}, "ground_state": {"method": "r²SCAN+rVV10", "program": "our DFT code", "energy_above_hull_meV_per_atom": 60, "magnetic_order": "none"}, "notes_on_the_results": {"notes": ["The basins leave out 3% of the cell, where the density is under 0.001 electrons per bohr³."]}, "run_times": {"this_property": ["Our DFT code, r²SCAN+rVV10 single point with Bader charges (12 atoms, 120 k-points): 22 s on 16 vCPUs (Intel Xeon)."]}}